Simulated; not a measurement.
{"formula": "PdH2S4O14", "space_group": "P2_1/c", "property": "band gap and magnetic moments under pressure", "method": {"name": "r²SCAN+rVV10, from cells of slightly less and more volume with the shape and atoms relaxed, at 0 K", "program": "dft", "known_error": "In our tests of r²SCAN on nine mostly stiff crystals without moments, the gap's dE/d ln V was on average 1.0 eV from the measured one and its dE/dP 7 meV per GPa, though a soft crystal's error per GPa can be many times that, and those tests say nothing of a magnet's slopes."}, "notes": ["Its molecules, chains or layers are only weakly bound to one another, so the modulus, and any slope per GPa, is rough.", "The remaining notes are on the crystal's structure and ground state.", "Without a U, the gap in r²SCAN+rVV10 of a compound with moments on an open d shell can be several times too narrow.", "r²SCAN+rVV10 can choose the wrong magnetic order, or give one to a crystal that really has none."], "caution": "Some of these results are doubtful; see the notes after them.", "structure": {"cell": {"a": 9.184, "b": 6.803, "c": 9.066, "beta": 116.98}, "sites": [["Pd", "2a", 0, 0, 0], ["H", "4e", 0.4693, 0.2132, 0.5598], ["S", "4e", 0.2035, 0.6818, 0.8843], ["S", "4e", 0.274, 0.1355, 0.6145], ["O", "4e", 0.0686, 0.6873, 0.7188], ["O", "4e", 0.1457, 0.0033, 0.4651], ["O", "4e", 0.1667, 0.2375, 0.1479], ["O", "4e", 0.208, 0.6475, 0.4822], ["O", "4e", 0.3559, 0.2401, 0.0339], ["O", "4e", 0.3595, 0.6226, 0.898], ["O", "4e", 0.3842, 0.0133, 0.7437]], "relaxed_in": "r²SCAN+rVV10", "starting_structure": "a calculated one from the Materials Project"}, "values": {"gap_slope_with_pressure_meV_per_GPa": -30.5, "gap_slope_with_log_volume_eV": 0.71, "least_direct_gap_slope_with_log_volume_eV": -0.68, "log_moment_slope_with_log_volume": 0.0, "hydrostatic_bulk_modulus_GPa": 23.3}, "ground_state": {"method": "r²SCAN+rVV10", "program": "dft", "energy_above_hull_meV_per_atom": 0, "band_gap_eV": 1.88, "magnetic_order": "ferromagnetic", "kind_of_order_is_decided_in_this_method": false}, "notes_on_the_results": {"notes": ["With 2% less and more volume (steps of 0.02 in ln V), and the shape and atoms relaxed, in the same magnetic order, the pressure changes by +0.50 and −0.43 GPa, which is a bulk modulus of 23.3 GPa. Each 1% of volume changes a by 0.17%, b by 0.16% and c by 0.53%, and the angles too.", "The r²SCAN+rVV10 gap changes by −13 meV when squeezed and by +15 meV when stretched, so dE/d ln V is 0.71 eV and dE/dP is −30.5 meV per GPa.", "The least direct gap changes by +14 meV when squeezed and by −13 meV when stretched, so its dE/d ln V is −0.68 eV and its dE/dP is 29.4 meV per GPa.", "The integral of the spin density's size, which is 0.10 μB per atom, changes by +0.01% when squeezed and by −0.01% when stretched, so d ln m/d ln V is 0.00. The net moment doesn't change.", "A slope of under 1 eV in the volume is within the method's error, so even its sign is unsure.", "The remaining notes are on the crystal's structure and ground state.", "The magnetic order is undecided, since the lowest states are too close to rank with confidence."]}, "run_times": {"this_property": ["r²SCAN+rVV10 relaxation in a fixed cell, 7 runs (42 atoms, 80 k-points, spin-polarised): from 37 s (1 step) to 3.0 min (10 steps) on 16 vCPUs (AMD EPYC), summing to 13 min.", "r²SCAN+rVV10 single point with band energies, 3 runs (42 atoms, 80 k-points, bands at 37 k-points, spin-polarised): 51 to 64 s each on 16 vCPUs (AMD EPYC), summing to 2.8 min.", "Together these used 4.1 vCPU-hours."]}}